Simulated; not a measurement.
{"formula": "VNiSb2", "space_group": "Pnma", "property": "Mössbauer parameters", "of": {"nucleus": "121Sb"}, "method": {"name": "r²SCAN", "program": "dft", "known_error": "In our tests its isomer shifts missed 16 measured ones by 0.5 mm/s on average, and its quadrupole couplings missed 83 measured ones of various elements, three of them Sb's, by 10% in the median."}, "notes": ["The parameters are for atoms at rest. Velocities are for the γ ray of 37.13 keV. The coupling is eQVzz, for the ground level's tabulated quadrupole moment Q of −543 mb (Stone, IAEA, INDC(NDS)-0833, 2021). A site's number counts its element's sites in the structure's order.", "The hyperfine field rests on the calculated magnetic order, leaves out its orbital and dipolar parts, and isn't given as a value. At Sb in Pd₂MnSb it was 15% too large (Phys. Rev. C 13, OSTI 7362589).", "The isomer shift is against InSb, from the density at the nucleus by a straight line that is fitted to the measured shifts of 16 sites. In our tests that line put InSb itself at +0.47 mm/s, and not at zero. How well it ranks similar crystals hasn't been tested.", "Spin–orbit coupling is left out, which can move the gradients at and beside Sb. In our tests it moved some heavy elements' by next to nothing, and Bi's in Bi₂Se₃ by over half.", "The gradients are those of the magnetic state, whose order, uneven filling of the orbitals or slight distortion can give a site a gradient or an asymmetry that the structure's symmetry forbids.", "The remaining notes are on the crystal's structure and ground state.", "r²SCAN can give a metal moments that are too large, or that the real one lacks, and can choose the wrong order."], "values": {"sites": {"Sb1": {"isomer_shift_mm_per_s": 0.2, "quadrupole_coupling_mm_per_s": 8.53, "Vzz_1e21_V_per_m2": -19.5, "asymmetry": 0.76, "Vzz_axis": "along b", "contact_hyperfine_field_T": null}, "Sb2": {"isomer_shift_mm_per_s": 0.57, "quadrupole_coupling_mm_per_s": -6.64, "Vzz_1e21_V_per_m2": 15.1, "asymmetry": 0.32, "Vzz_axis": "at 83° to its shortest bond (to Ni)", "contact_hyperfine_field_T": null}}, "mean_isomer_shift_mm_per_s": 0.38}, "structure": {"cell": {"a": 5.6, "b": 3.936, "c": 13.301}, "sites": [["V", "4c", -0.0025, 0.25, 0.1648], ["Ni", "4c", 0.0178, 0.25, 0.3934], ["Sb", "4c", 0.1638, 0.25, 0.6964], ["Sb", "4c", 0.2234, 0.25, 0.9603]], "relaxed_in": "r²SCAN", "starting_structure": "a guess, made by putting other elements into a known structure and scaling its cell"}, "ground_state": {"method": "r²SCAN", "program": "dft", "energy_above_hull_meV_per_atom": 153, "magnetic_order": "antiferromagnetic"}, "notes_on_the_results": {"notes": ["At Sb1 the calculation gives a contact hyperfine field of size 6.6 T.", "At Sb2 the calculation gives a contact hyperfine field of size 33.9 T.", "By Löwdin's projections, Sb1's valence shell holds 1.66 s and 3.52 p electrons, of which the p orbital along the axis of Vzz holds 1.32 electrons, and the two across it 1.10 each on average; Sb2's valence shell holds 1.69 s and 3.60 p electrons, of which the p orbital along the axis of Vzz holds 1.10 electrons, and the two across it 1.25 each on average. These counts move charge from anions to cations, so they compare only between sites with like neighbours, and to about 0.03 electron. In our tests such counts followed large changes of a gradient, but not always those of about 10%. In a few test crystals an s electron was worth about −19 mm/s of shift, and a p electron +1."]}, "run_times": {"this_property": ["r²SCAN single point with electric field gradients, 2 runs (16 atoms, spin-polarised): 2.4 min (300 k-points) and 4.0 min (672 k-points) on 16 vCPUs (Intel Xeon).", "r²SCAN single point (16 atoms, 300 k-points, spin-polarised): 2.9 min on 16 vCPUs (Intel Xeon).", "Together these used 2.5 vCPU-hours."]}}